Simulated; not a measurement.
{"formula": "NbVRh6", "space_group": "P4/mmm", "property": "Bader charges", "method": {"name": "r²SCAN, with Bader's analysis of the density", "program": "our DFT code", "known_error": "In our tests on over 100 crystals, our DFT code's and VASP's mean charges of an element differed by 0.01 e in the median, and by about 0.3 e at most, in perchlorates, where our DFT code's match a calculation with all the electrons."}, "notes": ["Sites are numbered by element in the order of the structure's list, and are given only where an element's atoms differ by 0.05 e or more.", "A Bader charge is not an oxidation state: in a salt it's usually smaller, and in an alloy it also counts how the atoms share the space.", "Our own script averages the atoms' charges, and gives any maximum of the density on a bond between two like atoms of a non-metal or metalloid to those atoms.", "Electrons between the atoms, as in an electride, count as an atom's unless the density has a maximum there."], "values": {"mean_charges_e": {"Nb": 1.5, "V": 1.29, "Rh": -0.47}, "charges_of_unlike_sites_e": {"Rh1": -0.52, "Rh2": -0.41, "Rh3": -0.47}, "mean_basin_volumes_Å3": {"Nb": 11.8, "V": 9.2, "Rh": 15.1}}, "structure": {"cell": {"a": 3.823, "c": 7.637}, "sites": [["Nb", "1a", 0, 0, 0], ["V", "1b", 0, 0, 0.5], ["Rh", "1c", 0.5, 0.5, 0], ["Rh", "1d", 0.5, 0.5, 0.5], ["Rh", "4i", 0, 0.5, 0.2572]], "relaxed_in": "r²SCAN", "starting_structure": "a calculated one from the Alexandria database"}, "ground_state": {"method": "r²SCAN", "program": "our DFT code", "energy_above_hull_meV_per_atom": 14, "magnetic_order": "none"}, "run_times": {"this_property": ["Our DFT code, r²SCAN single point with Bader charges (8 atoms, 810 k-points): 23 s on 4 vCPUs (AMD EPYC)."]}}